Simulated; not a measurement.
{"formula": "Zn2In3Ga4", "space_group": "P-1", "property": "relaxed structure and formation energy", "method": {"name": "r²SCAN", "program": "dft", "known_error": "On alloys and other crystals with few anions or none in our tests, it missed measured formation enthalpies by 0.05 eV per atom and volumes by 1.5% on average. Its competing phases and elements may have used any of our builds. Put on one zero, their energies agreed within 0.13 meV per atom in nine of ten, but about one magnetic run in fifty ended in another state."}, "notes": ["DFT took every step of the relaxation. No distortion of lower symmetry was looked for, except any that an order of spins or orbitals brings, so the crystal may be unstable against one.", "The hull is built from a list of measured and predicted phases of these elements, in the same method. Most of those were relaxed by a learned potential and then loosely by DFT, which in a few left the potential's cell as it was.", "The states at the Fermi level are averaged over about 0.1 eV.", "A label such as In1 counts that element's sites, in the structure's order.", "The crystal's structure is within 0.1 Å of space group C2/m.", "The formation energy is relative to hcp Zn, tetragonal In and α-Ga.", "Our list of phases has no other structure of this formula, so none was compared."], "caution": "Some of these results are doubtful; see the notes after them.", "structure": {"cell": {"a": 4.228, "b": 6.364, "c": 8.068, "alpha": 108.36, "beta": 90.18, "gamma": 109.38}, "sites": [["Zn", "2i", 0.3422, 0.6857, 0.2372], ["In", "1a", 0, 0, 0], ["In", "2i", 0.3614, 0.7222, 0.6012], ["Ga", "2i", 0.038, 0.0753, 0.6685], ["Ga", "2i", 0.2798, 0.5581, 0.8954]], "relaxed_in": "r²SCAN", "before_relaxation": {"source": "a calculated one from the Alexandria database", "space_group": "P-1", "cell": {"a": 4.217, "b": 6.153, "c": 8.334, "alpha": 107.05, "beta": 91.98, "gamma": 108.96}, "sites": [["Zn", "2i", 0.2928, 0.5661, 0.2624], ["In", "1a", 0, 0, 0], ["In", "2i", 0.3714, 0.7461, 0.6225], ["Ga", "2i", 0.0559, 0.1305, 0.6724], ["Ga", "2i", 0.3082, 0.6238, 0.9506]]}}, "values": {"formation_energy_eV_per_atom": 0.08, "energy_above_hull_meV_per_atom": 85, "cohesive_energy_eV_per_atom": 2.31, "band_gap_eV": 0.0, "states_at_fermi_level_per_eV_per_atom": 0.33, "unenhanced_sommerfeld_coefficient_mJ_per_K2_per_mol_of_atoms": 0.78, "density_g_per_cm3": 6.49, "volume_Å3_per_atom": 21.44, "magnetic_order": "none", "dimensions_of_bonding": 3, "is_polar": false, "nearest_neighbours_Å": {"Zn–Ga": 2.52, "In–Ga": 2.86}, "neighbours": {"Zn": "5 Ga at 2.52 to 2.60 Å and 2 In at 2.87 and 3.35 Å", "In1": "6 Ga (2 at 2.86, 2 at 3.27 and 2 at 3.28 Å, the nearest two 180° apart)", "In2": "3 Ga (1 at 2.86 and 2 at 2.91 Å), 2 Zn at 2.87 and 3.35 Å and 2 In at 3.37 Å", "Ga1": "2 Zn at 2.52 and 2.53 Å, 2 Ga at 2.56 and 2.86 Å and 3 In (1 at 2.86 and 2 at 2.91 Å)", "Ga2": "3 Zn (2 at 2.59 and 1 at 2.60 Å), 3 In (1 at 2.86, 1 at 3.27 and 1 at 3.28 Å) and 3 Ga (1 at 2.86, 1 at 2.92 and 1 at 2.94 Å)"}, "lowest_mixture_of_other_formulas": [{"formula": "ZnIn2", "space_group": "Fm-3m", "share_of_atoms": 0.5, "formation_energy_eV_per_atom": -0.011, "structure_is_from": "Alexandria"}, {"formula": "Ga", "share_of_atoms": 0.444}, {"formula": "Zn", "share_of_atoms": 0.056}], "energy_above_that_mixture_meV_per_atom": 85}, "notes_on_the_results": {"notes": ["The crystal's relaxation moved far from the starting structure.", "No moments survive from a start with parallel spins."]}, "run_times": {"relaxation_and_ground_state": ["The learned potential PET-MAD, first guess at the structure, which DFT may not use (9 atoms): 13 s on 4 vCPUs (AMD EPYC).", "r²SCAN single point, 4 runs (9 atoms): from 15 s (168 k-points, light settings) to 31 s (64 k-points, spin-polarised) on 4 vCPUs (Intel Xeon), summing to 96 s.", "r²SCAN single point, 4 runs (9 atoms): from 8 s (168 k-points, spin-polarised, light settings) to 20 s (520 k-points) on 16 vCPUs (Intel Xeon), summing to 53 s.", "r²SCAN relaxation, 6 runs (9 atoms): from 11 s (100 k-points, 7 steps) to 79 s (216 k-points, 16 steps) on 16 vCPUs, summing to 4.9 min.", "r²SCAN single point with band energies (9 atoms, 240 k-points, bands at 665 k-points): 32 s on 16 vCPUs (Intel Xeon).", "Together these used 1.8 vCPU-hours."]}}